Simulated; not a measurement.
{"formula": "ScSn2", "space_group": "Cmcm", "property": "relaxed structure and formation energy", "method": {"name": "r²SCAN", "program": "dft", "known_error": "On alloys and other crystals with few anions or none in our tests, it missed measured formation enthalpies by 0.05 eV per atom and volumes by 1.5% on average. Its competing phases and elements may have used any of our builds. Put on one zero, their energies agreed within 0.13 meV per atom in nine of ten, but about one magnetic run in fifty ended in another state."}, "notes": ["A learned potential took the relaxation's first steps, and DFT finished it. No distortion of lower symmetry was looked for, except any that an order of spins or orbitals brings, so the crystal may be unstable against one.", "The values with spin–orbit coupling rest on a further run, with no atom moved. All the others leave it out.", "The hull is built from a list of measured and predicted phases of these elements, in the same method. Most of those were relaxed by a learned potential and then loosely by DFT, which in a few left the potential's cell as it was.", "In our tests the cohesive energies of 22 transition metals missed by 0.4 eV per atom on average, and a compound carries its elements' errors in proportion.", "The states at the Fermi level are averaged over about 0.1 eV.", "A label such as Sn1 counts that element's sites, in the structure's order.", "The formation energy is relative to hcp Sc (ferromagnetic in r²SCAN, unlike the real metal; the moments lower that metal by about 40 meV per Sc atom) and grey Sn.", "r²SCAN puts grey tin, the reference for Sn, about 0.1 eV per atom too far below white tin, the metal (against the real difference in Mehl et al., arXiv:2010.07168). So a metal's formation energy can be about 0.1 eV too high for each Sn atom, as our fit to measured intermetallics also finds, with a wide scatter. That changes its energy above the hull only where elemental Sn is a competing phase."], "values": {"formation_energy_eV_per_atom": -0.472, "energy_above_hull_meV_per_atom": 0, "cohesive_energy_eV_per_atom": 3.99, "band_gap_eV": 0.0, "states_at_fermi_level_per_eV_per_atom": 0.42, "unenhanced_sommerfeld_coefficient_mJ_per_K2_per_mol_of_atoms": 0.98, "density_g_per_cm3": 6.62, "volume_Å3_per_atom": 23.6, "magnetic_order": "none", "formation_energy_with_spin_orbit_eV_per_atom": -0.472, "band_gap_with_spin_orbit_eV": 0.0, "states_at_fermi_level_with_spin_orbit_per_eV_per_atom": 0.42, "dimensions_of_bonding": 3, "is_polar": false, "nearest_neighbours_Å": {"Sn–Sn": 2.94, "Sc–Sn": 3.04}, "neighbours": {"Sc": "10 Sn at 3.04 to 3.34 Å", "Sn1": "6 Sn (2 at 2.94, 2 at 3.61 and 2 at 3.62 Å) and 6 Sc (4 at 3.04 and 2 at 3.34 Å) [distorted cuboctahedron]", "Sn2": "8 Sn (4 at 3.00, 2 at 3.61 and 2 at 3.62 Å) and 4 Sc (2 at 3.18 and 2 at 3.19 Å) [distorted cuboctahedron]"}, "shortest_distances_of_other_pairs_Å": {"Sc–Sc": 3.78}, "lowest_mixture_of_other_formulas": [{"formula": "ScSn", "space_group": "I4_1/amd", "share_of_atoms": 0.667, "formation_energy_eV_per_atom": -0.695, "structure_is_by_analogy": true}, {"formula": "Sn", "share_of_atoms": 0.333}], "energy_above_that_mixture_meV_per_atom": -9}, "structure": {"cell": {"a": 4.237, "b": 15.784, "c": 4.234}, "sites": [["Sc", "4c", 0, 0.0991, 0.25], ["Sn", "4c", 0, 0.4353, 0.25], ["Sn", "4c", 0, 0.7495, 0.25]], "relaxed_in": "r²SCAN", "before_relaxation": {"source": "a calculated one from the Alexandria database", "space_group": "Cmcm", "cell": {"a": 4.265, "b": 15.684, "c": 4.268}, "sites": [["Sc", "4c", 0, 0.0976, 0.25], ["Sn", "4c", 0, 0.4338, 0.25], ["Sn", "4c", 0, 0.7493, 0.25]]}}, "notes_on_the_results": {"notes": ["Another structure of this formula, a measured one (COD 2003934) in space group I4_1/amd, lies 1 meV per atom below the crystal, which counts as a tie, and has nearly the same volume.", "The relaxed crystal is itself among the listed phases, one built by analogy with a form of LuSn₂.", "No lower state came from starting with parallel or opposed spins."]}, "run_times": {"relaxation_and_ground_state": ["The learned potential PET-MAD, first guess at the structure, which DFT may not use (6 atoms): 12 s on 4 vCPUs (Intel Xeon).", "r²SCAN single point, 9 runs: from 9 s (6 atoms, 288 k-points, light settings) to 29 s (6 atoms, 280 k-points, spin-polarised, light settings) on 4 vCPUs (Intel Xeon), summing to 2.8 min.", "r²SCAN single point, 3 runs (12 atoms, 144 k-points, spin-polarised, light settings): 12 to 25 s each on 16 vCPUs (Intel Xeon), summing to 50 s.", "r²SCAN relaxation (6 atoms, 280 k-points, 5 steps): 23 s on 4 vCPUs (Intel Xeon).", "r²SCAN relaxation (6 atoms, 672 k-points, 4 steps): 14 s on 16 vCPUs (Intel Xeon).", "r²SCAN single point with band energies (6 atoms, 320 k-points, bands at 286 k-points): 9 s on 16 vCPUs (Intel Xeon).", "r²SCAN single point with density of states (6 atoms, 189 k-points, 1,512-point k-mesh for the density of states): 23 s on 4 vCPUs (Intel Xeon).", "r²SCAN+SOC single point with density of states (6 atoms, 189 k-points, 1,512-point k-mesh for the density of states): 26 s on 16 vCPUs (Intel Xeon).", "Together these used 41 vCPU-minutes."]}}